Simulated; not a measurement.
{"formula": "Pb5Zr3Ti2O15", "space_group": "Cm", "property": "electronic permittivity and Born charges", "method": {"name": "HSE06 perturbation theory, with the ions held, on the structure from r²SCAN", "program": "dft", "known_error": "In our tests of HSE06 on 19 crystals without moments, the electronic permittivity was typically 2% from the measured one, and at worst 35% too low."}, "notes": ["The indices and the reflectance, at normal incidence, hold well below the gap and above the vibrations, and the polarisability is by Clausius and Mossotti's relation. A single permittivity is a mean over directions, and the single index and the reflectance follow from the mean electronic permittivity. The principal indices are listed lowest first, and the birefringence is their spread.", "Tensors have x along a and y in the plane of a and b, and a Born tensor is that of the atom at its site's listed position, with a row for each direction of the field. An element's sites are numbered in the structure's order.", "The structure's stability wasn't tested in HSE06.", "The values leave out spin–orbit coupling.", "The remaining notes are on the crystal's structure and ground state.", "In a wide-gap oxide of Ti, V, Nb, Ta, Mo or W, the gap in r²SCAN is typically 0 to 15% below the measured edge of absorption, by our tests.", "With spin–orbit coupling a gap in r²SCAN is usually too narrow, so it needn't be nearer the real one than the gap without."], "caution": "Some of these results are doubtful; see the notes after them.", "values": {"electronic_permittivity": 5.48, "refractive_index": 2.34, "principal_refractive_indices": [2.284, 2.361, 2.374], "birefringence": 0.09, "reflectance_below_the_gap": 0.161, "electronic_polarisability_Å3_per_formula_unit": 49.5, "electronic_permittivity_tensor": [[5.56, 0, 0.06], [0, 5.64, 0], [0.06, 0, 5.23]], "born_charges_e": [{"site": "Pb1", "mean": 3.47, "tensor": [[3.52, 0, -0.11], [0, 3.54, 0], [-0.28, 0, 3.34]]}, {"site": "Pb2", "mean": 3.4, "tensor": [[3.23, 0, 0.06], [0, 3.7, 0], [0.17, 0, 3.28]]}, {"site": "Pb3", "mean": 3.43, "tensor": [[3.77, 0, 0.01], [0, 3.27, 0], [-0.06, 0, 3.24]]}, {"site": "Pb4", "mean": 3.4, "tensor": [[3.25, 0, -0.12], [0, 3.4, 0], [-0.15, 0, 3.54]]}, {"site": "Pb5", "mean": 3.53, "tensor": [[3.46, 0, 0.26], [0, 3.64, 0], [0.39, 0, 3.48]]}, {"site": "Zr1", "mean": 5.92, "tensor": [[6.28, 0, 0.31], [0, 5.81, 0], [0.32, 0, 5.67]]}, {"site": "Zr2", "mean": 5.95, "tensor": [[6.32, 0, 0.23], [0, 6.09, 0], [0.08, 0, 5.44]]}, {"site": "Zr3", "mean": 5.8, "tensor": [[5.76, 0, 0.07], [0, 5.99, 0], [0.19, 0, 5.64]]}, {"site": "Ti1", "mean": 5.57, "tensor": [[5.83, 0, 0.05], [0, 6.37, 0], [-0.01, 0, 4.5]]}, {"site": "Ti2", "mean": 5.52, "tensor": [[5.68, 0, 0.14], [0, 6.03, 0], [0.2, 0, 4.85]]}, {"site": "O1", "mean": -3.03, "tensor": [[-4.66, 0, 0.42], [0, -1.95, 0], [0.33, 0, -2.48]]}, {"site": "O2", "mean": -3.12, "tensor": [[-4.64, 0, 0.48], [0, -2.17, 0], [0.45, 0, -2.54]]}, {"site": "O3", "mean": -3.01, "tensor": [[-4.65, 0, 0.3], [0, -1.93, 0], [0.27, 0, -2.43]]}, {"site": "O4", "mean": -3.08, "tensor": [[-4.5, 0, 0.51], [0, -2.12, 0], [0.51, 0, -2.64]]}, {"site": "O5", "mean": -3.11, "tensor": [[-4.61, 0, 0.31], [0, -2.11, 0], [0.34, 0, -2.6]]}, {"site": "O6", "mean": -3.05, "tensor": [[-2.44, -0.45, -0.27], [-0.46, -3.59, -0.8], [-0.27, -0.8, -3.13]]}, {"site": "O7", "mean": -3.04, "tensor": [[-2.32, 0.58, -0.35], [0.63, -3.99, 0.99], [-0.31, 0.89, -2.81]]}, {"site": "O8", "mean": -3.04, "tensor": [[-2.22, -0.78, -0.31], [-0.81, -4.06, -1.21], [-0.19, -1.03, -2.85]]}, {"site": "O9", "mean": -3.08, "tensor": [[-2.56, 0.85, -0.24], [0.76, -3.6, 1.04], [-0.24, 1.03, -3.08]]}, {"site": "O10", "mean": -3.1, "tensor": [[-2.49, -0.73, -0.29], [-0.7, -3.54, -0.92], [-0.37, -0.94, -3.28]]}]}, "measured": ["Measured on PbZr0.6Ti0.4O3 (alloy, R3m): refractive index 2.45 (film, at 800 nm, ellipsometry)."], "structure": {"cell": {"a": 17.286, "b": 5.779, "c": 7.194, "beta": 105.52}, "sites": [["Pb", "2a", 0, 0, 0], ["Pb", "2a", 0.1833, 0, 0.8013], ["Pb", "2a", 0.3999, 0, 0.6043], ["Pb", "2a", 0.5895, 0, 0.4035], ["Pb", "2a", 0.7812, 0, 0.1879], ["Zr", "2a", 0.3885, 0, 0.0543], ["Zr", "2a", 0.7892, 0, 0.6551], ["Zr", "2a", 0.9903, 0, 0.454], ["Ti", "2a", 0.1926, 0, 0.2646], ["Ti", "2a", 0.5919, 0, 0.8634], ["O", "2a", 0.0918, 0, 0.3165], ["O", "2a", 0.2809, 0, 0.1229], ["O", "2a", 0.4908, 0, 0.9157], ["O", "2a", 0.6837, 0, 0.729], ["O", "2a", 0.8813, 0, 0.5072], ["O", "4b", 0.0426, 0.2635, 0.6335], ["O", "4b", 0.1386, 0.2482, 0.021], ["O", "4b", 0.236, 0.2525, 0.4132], ["O", "4b", 0.3436, 0.2383, 0.8215], ["O", "4b", 0.4469, 0.2581, 0.2245]], "relaxed_in": "r²SCAN", "starting_structure": "a calculated one from the Materials Project"}, "ground_state": {"method": "r²SCAN", "program": "dft", "energy_above_hull_meV_per_atom": 33, "magnetic_order": "none"}, "notes_on_the_results": {"notes": ["Those differ slightly, which adds to the error of any difference between the runs, and can by itself fail a check.", "The field's k-mesh was a little too coarse. So HSE06's response is corrected by two thirds of the change that r²SCAN shows from that mesh to a converged one, since HSE06's electronic permittivity changed by about that share in our tests. Uncorrected, the mean electronic permittivity is 5.36.", "The remaining notes are on the crystal's structure and ground state.", "In a separate calculation of its elastic constants at 0 K, a strain lowered the structure's energy, so it came out mechanically unstable. These values are for it undistorted."]}, "run_times": {"this_property": ["HSE06 single point (25 atoms, 9 k-points): 31 s on 16 vCPUs (Intel Xeon).", "HSE06 DFPT permittivity and Born charges with their ground state (25 atoms, 9 k-points): 8.1 min on 16 vCPUs (AMD EPYC).", "r²SCAN DFPT permittivity and Born charges with their ground state (25 atoms, 9 k-points): 55 s on 16 vCPUs (AMD EPYC).", "r²SCAN DFPT permittivity and Born charges with their ground state (25 atoms, 36 k-points, further k-points of its own for the field's response): 5 s on one H100 GPU.", "Together these used 2.5 vCPU-hours and 5 s of an H100."]}}